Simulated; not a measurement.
{"material": "amorphous B₃₆N₂₇H₂₁Si₁₆ at 2.786 g/cm³", "family": "covalent amorphous films", "design": {"base": "B", "second": "N", "second_percent": 27, "third": "Si", "third_percent": 16, "fourth": "H", "fourth_percent": 21, "packing": 105}, "nominal_atomic_percent": {"B": 36.0, "H": 21.0, "N": 27.0, "Si": 16.0}, "method": "One cell of this glass, which learned potentials quenched from the melt and DFT then relaxed. One cell's values scatter about the glass's. Springs hindered gas molecules from forming while it was hot, and where there is Si they also hinder any O from bonding to C or H. The density is an input. So fast a quench leaves far more dangling bonds than a real film has, and the composition may really crystallise or unmix. VASP then calculated the cells in r²SCAN+rVV10 at one k-point, without spin. A cell counts as relaxed if no force is over 0.15 eV/Å. A learned potential proposes how the ions follow a strain or a field, and directions in which it slides are pinned. That can leave one cell's modulus a fifth too high. The moduli are Voigt's averages, an upper bound. Neighbours are counted within 0.4 Å of the sum of their covalent radii but not across four-membered rings, and their means are over the atoms other than hydrogen. The mean bond length averages each kind of bond's median, and leaves out bonds to hydrogen. The formation energy is from the elements' crystals and molecules, whose runs had their own cutoff and k-meshes, with no correction. The electrons' responses are plain r²SCAN's. The spectrum is of independent electrons on a finer mesh, with the empty bands raised by HSE06's shift. The index is at 633 nm, from ε∞ in a finite field, with that spectrum's dispersion. A defect's absorption can pull a cell's index below √ε∞.", "check_against_measurements": {"summary": "Against measurements on deposited films, at their measured densities, this method's mean error, and its root-mean-square error in a change, were: Young's modulus 15% high and 31% (9 cases, and 4 with no value); index 31% high and 76% (10 cases, and 7 with no value); dielectric constant κ 4% low and 23% (13 cases, and 1 with no value). Over amorphous materials of all sorts, they were 1% high and 2% for 50 bond lengths, and 1% high and 13% for 53 coordination numbers. The index did no better than predicting no change. No formation energy or thermal conductivity was compared.", "properties": {"Young's modulus": {"bar": "missed, with an error in a change of 31%, against a bar of 22% and 143% for predicting no change", "least_change_taken_as_resolved": "37%"}, "dielectric constant κ": {"bar": "missed, with an error in a change of 23%, against a bar of 15% and 40% for predicting no change", "least_change_taken_as_resolved": "27%"}, "mean bond length": {"bar": "missed, with an error in a change of 2.7% among films, against a bar of 2% and 22% for predicting no change", "least_change_taken_as_resolved": "4%"}, "mean coordination number": {"bar": "missed, with an error in a change of 13% (15% among films), against a bar of 10% and 69% for predicting no change", "least_change_taken_as_resolved": "17%"}}, "failed": {"refractive index": "an error in a change of 76%, against a bar of 3.5% and 18% for predicting no change"}}, "atoms_in_the_cell": {"B": 43, "H": 25, "N": 32, "Si": 19}, "density_g_per_cm3": 2.786, "youngs_modulus_gpa": 326.143, "mean_coordination": 4.202, "mean_bond_length_angstrom": 1.713, "formation_energy_ev_per_atom": -0.352, "pressure_gpa": 12.876, "static_dielectric_constant": 11.473, "refractive_index": 2.764, "bulk_modulus_gpa": 212.68, "shear_modulus_gpa": 131.042, "electronic_dielectric_constant": 6.766, "hse06_gap_between_levels_at_gamma_ev": 1.786, "failures": [], "structure_from_the_learned_potential": {"cubic_cell_side_angstrom": 9.573, "positions_angstrom": {"B": [[7.164, 0.397, 5.495], [5.59, 6.631, 3.284], [3.748, 4.321, 6.423], [0.115, 2.62, 0.386], [6.219, 1.78, 6.081], [7.957, 8.605, 7.99], [5.165, 5.246, 8.442], [3.122, 8.495, 8.148], [9.379, 1.343, 8.805], [7.89, 0.38, 9.178], [7.179, 6.818, 7.75], [3.209, 8.922, 0.567], [5.621, 9.211, 7.719], [8.405, 2.83, 1.522], [0.883, 5.172, 4.166], [4.375, 5.223, 1.503], [2.83, 8.854, 5.731], [5.306, 1.223, 7.401], [6.204, 0.86, 8.903], [7.182, 3.975, 1.259], [1.47, 4.879, 0.19], [8.243, 4.805, 6.527], [8.801, 4.523, 4.845], [2.201, 3.369, 4.699], [5.87, 3.599, 2.498], [1.93, 6.575, 6.938], [1.334, 0.986, 4.704], [6.8, 8.723, 6.634], [2.44, 6.52, 2.635], [5.578, 0.188, 6.089], [9.513, 4.268, 9.422], [9.335, 7.317, 6.613], [1.11, 4.35, 8.154], [2.302, 9.381, 1.888], [9.174, 7.154, 1.593], [8.874, 1.201, 0.835], [9.473, 3.008, 8.272], [8.34, 8.041, 9.51], [0.755, 4.642, 5.774], [2.727, 7.725, 1.586], [2.302, 4.03, 2.351], [3.8, 5.196, 4.03], [8.126, 3.317, 7.285]], "H": [[3.2, 6.489, 8.441], [7.365, 0.257, 4.309], [9.4, 6.05, 1.999], [4.89, 7.516, 8.57], [4.597, 8.91, 4.407], [1.493, 4.33, 1.317], [2.737, 6.934, 4.993], [5.019, 8.741, 2.591], [4.837, 4.198, 2.364], [6.832, 3.672, 0.102], [5.813, 8.267, 0.412], [2.925, 0.043, 2.885], [1.183, 3.453, 5.713], [8.964, 5.866, 8.149], [5.361, 0.892, 0.171], [0.879, 0.66, 8.908], [1.094, 3.061, 7.728], [2.86, 3.028, 1.991], [1.028, 7.241, 6.472], [1.193, 2.467, 0.846], [8.608, 5.019, 9.515], [9.103, 5.2, 3.755], [5.469, 3.698, 8.189], [6.014, 3.447, 1.273], [2.564, 9.169, 9.154]], "N": [[0.496, 1.228, 3.477], [3.014, 7.269, 5.917], [5.348, 6.314, 1.83], [8.379, 3.091, 4.48], [9.296, 8.312, 2.713], [2.596, 1.966, 4.779], [6.748, 7.393, 3.608], [8.507, 6.152, 7.28], [6.447, 7.228, 6.364], [4.284, 4.827, 0.063], [1.451, 6.464, 3.67], [0.136, 7.642, 0.261], [3.234, 5.211, 2.559], [4.303, 9.476, 5.211], [2.525, 0.001, 7.189], [1.385, 5.208, 7.001], [1.32, 3.862, 3.459], [2.416, 7.134, 8.256], [4.784, 6.186, 4.366], [3.091, 2.039, 9.295], [1.701, 9.063, 4.805], [3.282, 3.326, 7.312], [4.558, 5.346, 7.065], [3.286, 4.355, 5.015], [9.316, 8.537, 7.361], [0.492, 1.341, 5.956], [7.696, 7.36, 1.143], [7.404, 5.087, 5.18], [5.52, 2.719, 5.211], [4.556, 8.157, 7.846], [6.333, 6.053, 8.736], [8.991, 7.341, 5.183]], "Si": [[3.078, 3.742, 9.003], [0.627, 7.903, 4.146], [0.482, 0.262, 2.082], [7.426, 6.814, 5.011], [3.515, 1.182, 1.122], [8.471, 1.946, 5.915], [4.734, 6.772, 6.17], [0.712, 0.305, 7.25], [1.587, 6.821, 0.225], [6.642, 3.659, 4.311], [5.195, 1.731, 2.478], [9.447, 2.728, 3.132], [7.542, 8.462, 2.548], [6.542, 2.679, 8.133], [4.723, 8.005, 1.342], [4.242, 1.636, 4.51], [7.079, 0.857, 1.52], [3.464, 1.658, 7.635], [6.827, 5.884, 0.826]]}}, "structure_relaxed_by_dft": {"cubic_cell_side_angstrom": 9.573, "positions_angstrom": {"B": [[7.143, 0.412, 5.482], [5.6, 6.609, 3.268], [3.698, 4.313, 6.422], [0.073, 2.677, 0.385], [6.222, 1.795, 6.11], [7.953, 8.589, 7.967], [5.175, 5.198, 8.425], [3.123, 8.509, 8.142], [9.403, 1.32, 8.786], [7.881, 0.359, 9.192], [7.185, 6.825, 7.763], [3.208, 8.857, 0.576], [5.628, 9.233, 7.763], [8.34, 2.722, 1.561], [0.822, 5.146, 4.104], [4.34, 5.253, 1.479], [2.857, 8.866, 5.724], [5.317, 1.263, 7.449], [6.218, 0.9, 8.945], [7.182, 3.952, 1.241], [1.468, 4.854, 0.162], [8.221, 4.804, 6.526], [8.818, 4.532, 4.864], [2.18, 3.355, 4.677], [5.872, 3.584, 2.469], [1.934, 6.595, 6.907], [1.323, 0.958, 4.7], [6.814, 8.727, 6.641], [2.448, 6.502, 2.671], [5.592, 0.198, 6.124], [9.521, 4.324, 9.36], [9.347, 7.293, 6.62], [1.03, 4.382, 8.082], [2.317, 9.359, 1.9], [9.203, 7.15, 1.598], [8.913, 1.145, 0.801], [9.41, 3.024, 8.239], [8.356, 8.03, 9.485], [0.737, 4.644, 5.748], [2.686, 7.711, 1.625], [2.291, 4.01, 2.323], [3.781, 5.181, 4.016], [8.081, 3.319, 7.246]], "H": [[3.211, 6.487, 8.368], [7.272, 0.309, 4.276], [9.459, 6.048, 1.976], [4.911, 7.492, 8.559], [4.6, 8.943, 4.412], [1.5, 4.323, 1.313], [2.763, 6.957, 4.978], [4.973, 8.744, 2.658], [4.858, 4.205, 2.408], [6.912, 3.721, 0.057], [5.856, 8.366, 0.493], [2.971, 0.12, 2.854], [1.132, 3.421, 5.696], [8.932, 5.834, 8.145], [5.378, 0.921, 0.223], [0.853, 0.641, 9.061], [1.04, 3.102, 7.67], [2.882, 3.011, 2.018], [1.091, 7.317, 6.416], [1.16, 2.503, 0.833], [8.632, 5.103, 9.516], [9.133, 5.188, 3.658], [5.491, 3.752, 8.232], [5.994, 3.413, 1.221], [2.477, 9.099, 9.205]], "N": [[0.505, 1.201, 3.47], [3.067, 7.293, 5.899], [5.334, 6.326, 1.811], [8.387, 3.102, 4.462], [9.294, 8.287, 2.73], [2.59, 1.957, 4.789], [6.758, 7.373, 3.585], [8.492, 6.13, 7.265], [6.429, 7.234, 6.351], [4.261, 4.837, 0.072], [1.474, 6.443, 3.706], [0.159, 7.67, 0.284], [3.222, 5.194, 2.549], [4.321, 9.494, 5.234], [2.525, 0.024, 7.2], [1.414, 5.221, 6.935], [1.304, 3.826, 3.435], [2.421, 7.136, 8.234], [4.798, 6.148, 4.343], [3.092, 2.033, 9.316], [1.735, 9.053, 4.789], [3.255, 3.312, 7.322], [4.549, 5.323, 7.056], [3.257, 4.348, 5.002], [9.365, 8.479, 7.41], [0.461, 1.313, 5.936], [7.707, 7.342, 1.134], [7.414, 5.096, 5.146], [5.541, 2.731, 5.204], [4.558, 8.2, 7.911], [6.32, 6.056, 8.737], [8.992, 7.35, 5.192]], "Si": [[3.043, 3.735, 9.017], [0.643, 7.895, 4.158], [0.501, 0.223, 2.078], [7.428, 6.824, 5.009], [3.517, 1.129, 1.099], [8.454, 1.959, 5.896], [4.75, 6.719, 6.121], [0.672, 0.325, 7.279], [1.583, 6.803, 0.205], [6.651, 3.668, 4.287], [5.162, 1.734, 2.475], [9.438, 2.69, 3.116], [7.561, 8.445, 2.528], [6.55, 2.688, 8.163], [4.745, 8.029, 1.386], [4.244, 1.648, 4.523], [7.123, 0.915, 1.611], [3.458, 1.645, 7.66], [6.836, 5.868, 0.823]]}}, "run_times": ["melt and quenches on learned NEPs in LAMMPS, and an anneal on PET-MAD-S 1.6, 6 runs (114 to 119 atoms): 7,794 to 8,301 s each on 4 vCPUs (AMD EPYC).", "r²SCAN+rVV10 relaxation in VASP, 6 runs (114 to 119 atoms): 388 to 730 s each on 16 vCPUs (AMD EPYC).", "r²SCAN response to a field in VASP, 4 runs (117 to 119 atoms): 384 to 1,003 s each on 16 vCPUs (AMD EPYC, Intel Xeon).", "r²SCAN+rVV10 force constants in VASP, 4 runs (117 to 119 atoms): 453 to 868 s each on 16 vCPUs (AMD EPYC, Intel Xeon).", "r²SCAN+rVV10 elastic constants in VASP, 6 runs (114 to 119 atoms): 597 to 1,125 s each on 16 vCPUs (AMD EPYC, Intel Xeon).", "HSE06 levels in VASP, 4 runs (117 to 119 atoms): 66 to 120 s each on 16 vCPUs (AMD EPYC, Intel Xeon).", "r²SCAN optical spectrum in VASP, 4 runs (117 to 119 atoms): 186 to 305 s each on 16 vCPUs (AMD EPYC, Intel Xeon)."]}